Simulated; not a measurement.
{"formula": "CuFeSe2", "space_group": "P-42m", "property": "relaxed structure and ground state", "method": {"name": "revPBE+D3", "program": "dft", "in_general": "The crystal is relaxed with density functional theory in a plane-wave PAW code, using revPBE+D3, with spin. That is revPBE, a GGA functional, with the D3(BJ) correction for dispersion forces. DFT starts from a learned potential's guess (PET-MAD or PET-OMat) where that lies near the starting structure, and from the starting structure too where the guess goes far. A few collinear magnetic orders are tried wherever a moment survives, and the relaxation keeps the starting symmetry unless such an order lowers it. All this is at 0 K, for perfectly ordered crystals, without zero-point energy, spin–orbit coupling or a Hubbard U.", "caveats": ["X-rays barely tell Cu from Fe. Here Fe is on two sites in equal numbers, as Mössbauer spectra show. The structure was published in P-42c, but lies within 0.1 Å of one in P-42m with half the cell."]}, "caution": "Some of these results are doubtful; see the notes after them.", "values": {"volume_Å3_per_atom": 19.08, "density_g_per_cm3": 6.04, "formation_energy_eV_per_atom": -0.223, "band_gap_eV": 0.35, "least_direct_gap_eV": 0.44, "magnetic_order": "antiferromagnetic", "net_spin_moment_μB_per_formula_unit": 0.0, "largest_atomic_spin_moment_μB": 2.66}, "structure": {"cell": {"a": 5.323, "c": 5.386}, "sites": [["Cu", "2e", 0.5, 0, 0], ["Fe", "1a", 0, 0, 0], ["Fe", "1c", 0, 0, 0.5], ["Se", "4n", 0.2587, 0.2587, 0.2693]], "relaxed_in": "revPBE+D3", "starting_structure": "a guess, made by exchanging Cu and Fe in an entry of the Crystallography Open Database", "before_relaxation": {"space_group": "P-42c", "cell": {"a": 5.53, "c": 11.049}, "sites": [["Fe", "2a", 0, 0, 0.25], ["Fe", "2e", 0, 0, 0], ["Cu", "4m", 0, 0.5, 0.0001], ["Se", "8n", 0.2487, 0.2597, 0.1254]]}}, "notes_on_the_results": {"notes": ["Relaxed CuFeSe₂: space group P-42m, 8 atoms in the primitive cell, 19.08 Å³ per atom, 6.04 g/cm³", "The crystal began in space group P-42c with 16 atoms in the primitive cell, and ended within 0.03 Å of this higher symmetry.", "Neighbours: Cu has 4 Se at 2.38 Å and 2 Fe at 2.66 Å [CuSe₄ tetrahedron, angles 105 to 115°]. Fe1 has 4 Se at 2.43 Å, 4 Cu at 2.66 Å and 2 Fe at 2.69 Å [FeSe₄ tetrahedron]. Fe2 has 4 Se at 2.31 Å and 2 Fe at 2.69 Å [FeSe₄ tetrahedron, angles 107 to 115°]. Se has 2 Fe at 2.31 and 2.43 Å and 2 Cu at 2.38 Å. The shortest Cu–Cu distance is 3.76 Å.", "DFT ends in this structure both from the starting structure and from a learned potential's guess.", "Formation energy: −0.223 eV per atom, from fcc Cu (space group Fm-3m), ferromagnetic bcc Fe (space group Im-3m) and trigonal Se (space group P3_121).", "D3's coefficients for Fe aren't steady in this crystal. As its lengths go from 85% to 102%, their change moves D3's energy by 81 meV per atom, by the program s-dftd3. In our tests of HSE06+D3, crystals in which it moved by over 8 meV per atom typically came out 2% larger in volume than in r²SCAN+rVV10, and others 3% smaller. So this cell and its energy may be false.", "Magnetism: antiferromagnetic, with no net moment. Spins are opposed in all of the Fe1–Fe2 pairs at 2.69 Å. The spins form alternating (112) layers, 2.2 Å apart. The moments within atomic spheres, whose radii are about 0.4 of each atom's shortest bond and so grow with it, are Fe2 ±2.59, Fe1 ±2.66 μB.", "This is the lowest state found from 22 collinear starts. On the structure relaxed from parallel spins, rougher runs with fewer k-points give the states these energies in meV per Fe, by the share of pairs that are opposed: this order (all of Fe1–Fe2 at 2.69 Å, all of Fe2–Fe2 at 5.29 Å and none at 5.38 Å), −306; all of Fe1–Fe2 at 2.69 Å, half of Fe2–Fe2 at 5.29 Å and none at 5.38 Å, −304; all of Fe1–Fe2 at 2.69 Å, none of Fe2–Fe2 at 5.29 Å and none at 5.38 Å, −285; parallel, 0. With each relaxed and with the full k-points, this state lies 312 meV per Fe below parallel spins. The list leaves out further states, from −129 up. In the list, the states at −304, −285 and 0 are metals.", "Band gap (revPBE+D3): 0.35 eV, indirect. The least direct gap is 0.44 eV. That is in the zone of the magnetic cell, which is twice as large as the crystal's primitive cell and folds its bands."], "on_the_method": {"caveats": ["D3's coefficients for Fe aren't steady in this crystal. As its lengths go from 85% to 102%, their change moves D3's energy by 81 meV per atom, by the program s-dftd3. In our tests of HSE06+D3, crystals in which it moved by over 8 meV per atom typically came out 2% larger in volume than in r²SCAN+rVV10, and others 3% smaller. So this cell and its energy may be false.", "D3's coefficients change steeply with this crystal's size, which may have given it a false cell, energy, modulus or magnetic order."]}}, "run_times": {"this_calculation": ["The learned potential PET-OMat, first guess at the structure, which DFT may not use (16 atoms): 8 s on 4 vCPUs (Intel Xeon).", "revPBE+D3 single point, 19 runs (16 atoms): from 9 s (100 k-points, light settings) to 1.8 min (100 k-points, spin-polarised, light settings) on 4 vCPUs, summing to 15 min.", "revPBE+D3 single point, 11 runs (spin-polarised): from 15 s (16 atoms, 294 k-points) to 1.9 min (32 atoms, 64 k-points, light settings) on 16 vCPUs, summing to 8.1 min.", "revPBE+D3 relaxation, 8 runs: from 17 s (16 atoms, 75 k-points, spin-polarised, 7 steps) to 3.5 min (16 atoms, 294 k-points, spin-polarised, 5 steps) on 16 vCPUs, summing to 13 min.", "revPBE+D3 single point with band energies, 2 runs (16 atoms, 175 k-points, spin-polarised): 50 s (bands at 67 k-points) and 70 s (bands at 22 k-points) on 16 vCPUs.", "s-dftd3, D3 dispersion energies at several volumes (16 atoms): 1 s on 4 vCPUs (Intel Xeon).", "Together these used 7.2 vCPU-hours."]}}